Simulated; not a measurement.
{"formula": "SrRhCuSi2", "space_group": "I-4m2", "property": "relaxed structure and formation energy", "method": {"name": "r²SCAN", "program": "dft", "known_error": "On alloys and other crystals with few anions or none in our tests, it missed measured formation enthalpies by 0.05 eV per atom and volumes by 1.5% on average. Its competing phases and elements may have used any of our builds. Put on one zero, their energies agreed within 0.13 meV per atom in nine of ten, but about one magnetic run in fifty ended in another state."}, "notes": ["A learned potential took the relaxation's first steps, and DFT finished it. No distortion of lower symmetry was looked for, except any that an order of spins or orbitals brings, so the crystal may be unstable against one.", "The hull is built from a list of measured and predicted phases of these elements, in the same method. Most of those were relaxed by a learned potential and then loosely by DFT, which in a few left the potential's cell as it was.", "In our tests the cohesive energies of 22 transition metals missed by 0.4 eV per atom on average, and a compound carries its elements' errors in proportion.", "The states at the Fermi level are averaged over about 0.1 eV.", "The formation energy is relative to fcc Sr (ferromagnetic in r²SCAN, unlike the real metal; the moments lower that metal by about 8 meV per Sr atom), fcc Rh, fcc Cu and diamond Si.", "Our list of phases has no other structure of this formula, so none was compared."], "structure": {"cell": {"a": 4.165, "c": 10.149}, "sites": [["Sr", "2a", 0, 0, 0], ["Rh", "2c", 0, 0.5, 0.25], ["Cu", "2d", 0, 0.5, 0.75], ["Si", "4e", 0, 0, 0.3692]], "relaxed_in": "r²SCAN", "before_relaxation": {"source": "a calculated one from the Alexandria database", "space_group": "I-4m2", "cell": {"a": 4.194, "c": 10.172}, "sites": [["Sr", "2a", 0, 0, 0], ["Rh", "2c", 0, 0.5, 0.25], ["Cu", "2d", 0, 0.5, 0.75], ["Si", "4e", 0, 0, 0.3711]]}}, "values": {"formation_energy_eV_per_atom": -0.593, "energy_above_hull_meV_per_atom": 95, "cohesive_energy_eV_per_atom": 4.69, "band_gap_eV": 0.0, "states_at_fermi_level_per_eV_per_atom": 0.55, "unenhanced_sommerfeld_coefficient_mJ_per_K2_per_mol_of_atoms": 1.3, "density_g_per_cm3": 5.85, "volume_Å3_per_atom": 17.6, "magnetic_order": "none", "dimensions_of_bonding": 3, "is_polar": false, "nearest_neighbours_Å": {"Cu–Si": 2.41, "Rh–Si": 2.41, "Sr–Si": 3.23}, "neighbours": {"Sr": "8 Si at 3.23 Å, 4 Rh at 3.28 Å and 4 Cu at 3.28 Å [2 more Si at 3.75 Å]", "Rh": "4 Si at 2.41 Å, 4 Cu at 2.94 Å and 4 Sr at 3.28 Å", "Cu": "4 Si at 2.41 Å, 4 Rh at 2.94 Å and 4 Sr at 3.28 Å", "Si": "2 Rh at 2.41 Å, 2 Cu at 2.41 Å, 1 Si at 2.65 Å and 4 Sr at 3.23 Å [1 more Sr at 3.75 Å]"}, "lowest_mixture_of_other_formulas": [{"formula": "SrRh2Si2", "space_group": "I4/mmm", "share_of_atoms": 0.485, "formation_energy_eV_per_atom": -0.983, "structure_is_by_analogy": true}, {"formula": "Sr2CuSi3", "space_group": "Fmmm", "share_of_atoms": 0.256, "formation_energy_eV_per_atom": -0.549, "structure_is_from": "OQMD"}, {"formula": "SrCu9Si4", "space_group": "I4/mcm", "share_of_atoms": 0.245, "formation_energy_eV_per_atom": -0.243, "structure_is_from": "the Materials Project"}, {"formula": "Rh3Si4", "space_group": "Pnma", "share_of_atoms": 0.014, "formation_energy_eV_per_atom": -0.739, "structure_is_from": "the Materials Project"}], "energy_above_that_mixture_meV_per_atom": 95}, "notes_on_the_results": {"notes": ["No lower state came from starting with parallel or opposed spins."]}, "run_times": {"relaxation_and_ground_state": ["The learned potential PET-MAD, first guess at the structure, which DFT may not use (5 atoms): 15 s on 4 vCPUs (AMD EPYC).", "r²SCAN single point, 11 runs: from 6 s (5 atoms, 400 k-points, light settings) to 25 s (10 atoms, 216 k-points, spin-polarised, light settings) on 4 vCPUs (AMD EPYC), summing to 2.0 min.", "r²SCAN single point (10 atoms, 256 k-points, spin-polarised, light settings): 17 s on 16 vCPUs (AMD EPYC).", "r²SCAN relaxation, 2 runs (5 atoms): 16 s (512 k-points, 6 steps) and 18 s (972 k-points, 4 steps) on 4 vCPUs (AMD EPYC).", "r²SCAN single point with band energies (5 atoms, 512 k-points, bands at 210 k-points): 18 s on 4 vCPUs (AMD EPYC).", "Together these used 17 vCPU-minutes."]}}